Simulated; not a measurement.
{"formula": "Y3Zn3Ga8", "space_group": "Immm", "property": "plasma frequency and Fermi velocity", "method": {"name": "r²SCAN", "program": "The DFT code and BoltzTraP2 26.3.1", "known_error": "In our tests on 28 metals, its plasma frequencies missed the measured ones by 13% in the median and were mostly too high, most of all in the magnets Fe and FeSn, at 1.7 and 2.6 times the measured."}, "notes": ["BoltzTraP2 interpolated the bands from 2392 irreducible k-points. The sums over the Fermi surface are at 300 K, without spin–orbit coupling. The plasma frequency is Drude's, unscreened. All electrons are taken to have one mean free path λ, which isn't calculated. Correlations that make electrons heavier are left out."], "structure": {"cell": {"a": 4.182, "b": 9.751, "c": 12.514}, "sites": [["Y", "2a", 0, 0, 0], ["Y", "4i", 0, 0, 0.3132], ["Zn", "2d", 0.5, 0, 0.5], ["Zn", "4h", 0, 0.2062, 0.5], ["Ga", "8l", 0, 0.2808, 0.1383], ["Ga", "8l", 0, 0.371, 0.3409]], "relaxed_in": "r²SCAN", "starting_structure": "a calculated one from the Alexandria database"}, "values": {"plasma_frequency_eV": 4.23, "rms_fermi_velocity_1e5_m_per_s": 6.28, "resistivity_times_mean_free_path_1e-16_ohm_m2": 18.9, "lowest_plasma_frequency_eV": 3.93, "highest_plasma_frequency_eV": 4.56, "resistivity_times_mean_free_path_along_best_axis_1e-16_ohm_m2": 16.3, "resistivity_times_mean_free_path_along_worst_axis_1e-16_ohm_m2": 20.8}, "ground_state": {"method": "r²SCAN", "program": "dft", "energy_above_hull_meV_per_atom": 42, "magnetic_order": "none"}, "notes_on_the_results": {"notes": ["The plasma frequency is 4.56 eV along a, 4.19 along c and 3.93 along b, with a root mean square of 4.23. On their own k-mesh, these sums have 0.32 states per eV and atom at the Fermi level.", "The resistivity times λ is 16.3 × 10⁻¹⁶ Ω m² along a, 20.3 along b and 20.8 along c, with a harmonic mean of 18.9."]}, "run_times": {"this_property": ["r²SCAN single point with band energies, 10 runs (14 atoms, 192 k-points): from 9 s (bands at 54 k-points) to 57 s (bands at 1,196 k-points) on 16 vCPUs, summing to 4.8 min.", "BoltzTraP2, band interpolation and Boltzmann transport, 5 runs (14 atoms, 6 bands): from 5 s (54 irreducible k-points) to 33 s (2,392 irreducible k-points) on 4 vCPUs (Intel Xeon), summing to 60 s.", "Together these used 81 vCPU-minutes."]}}